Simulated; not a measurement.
{"formula": "NdSeF", "space_group": "P4/nmm", "property": "band gap under pressure", "method": {"name": "r²SCAN, from cells of slightly less and more volume with the shape and atoms relaxed, at 0 K", "program": "our DFT code", "known_error": "In our tests of r²SCAN on nine mostly stiff crystals without moments, the gap's dE/d ln V was on average 1.0 eV from the measured one and its dE/dP 7 meV per GPa, though a soft crystal's error per GPa can be many times that; none of those tests used our PAW files with 4f in the core."}, "notes": ["With 4f held in the core, the band edges are those of the other electrons, and the real crystal may have a 4f level between them.", "The remaining notes are on the crystal's structure and ground state.", "Nd is calculated as trivalent, with its 4f electrons held in the core, so their moment and levels are left out. Its PAW file is pslibrary's, regenerated with an added f projector that was set by agreement with VASP.", "The gap in r²SCAN is typically 20 to 30% too narrow, by our tests."], "caution": "The crystal's structure or ground state is in some doubt; see the notes after the results.", "values": {"gap_slope_with_pressure_meV_per_GPa": -25.9, "gap_slope_with_log_volume_eV": 2.46, "least_direct_gap_slope_with_log_volume_eV": 2.46, "hydrostatic_bulk_modulus_GPa": 94.9}, "structure": {"origin_choice": 2, "cell": {"a": 4.042, "c": 7.156}, "sites": [["Nd", "2c", 0.25, 0.25, 0.2168], ["Se", "2c", 0.25, 0.25, 0.6474], ["F", "2a", 0.75, 0.25, 0]], "relaxed_in": "r²SCAN", "starting_structure": "a calculated one from the Materials Project"}, "ground_state": {"method": "r²SCAN", "program": "our DFT code", "energy_above_hull_meV_per_atom": 0, "band_gap_eV": 1.37, "magnetic_order_without_4f_moments": "none"}, "notes_on_the_results": {"notes": ["With 2% less and more volume (steps of 0.02 in ln V), and the shape and atoms relaxed, the pressure changes by +1.99 and −1.81 GPa, which is a bulk modulus of 94.9 GPa. Each 1% of volume changes a by 0.30% and c by 0.40%.", "The r²SCAN gap changes by −50 meV when squeezed and by +48 meV when stretched, so dE/d ln V is 2.46 eV and dE/dP is −25.9 meV per GPa.", "The gap stays direct, so the least direct gap has nearly the same slope.", "The remaining notes are on the crystal's structure and ground state.", "Only estimates put some other structures of this formula higher, so one may still be lower. They rest partly on a stored DFT result in VASP's r²SCAN+rVV10, shifted by a fit to the scale of our DFT code's r²SCAN, and partly on a structure that a learned potential relaxed, and DFT didn't."]}, "run_times": {"this_property": ["Our DFT code, r²SCAN relaxation in a fixed cell, 5 runs (6 atoms, 384 k-points): from 11 s (1 step) to 25 s (4 steps) on 4 vCPUs (AMD EPYC), summing to 83 s.", "Our DFT code, r²SCAN single point with band energies, 3 runs (6 atoms, 72 k-points, bands at 42 k-points): 8 to 9 s each on 4 vCPUs (AMD EPYC), summing to 25 s.", "Together these used 7.2 vCPU-minutes."]}}